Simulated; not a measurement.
{"formula": "CaCuAu4", "space_group": "C2/m", "property": "Mössbauer parameters", "of": {"nucleus": "197Au"}, "method": {"name": "r²SCAN", "program": "dft", "known_error": "Those of linear gold(I) were 11 to 38% too small, and those of square-planar gold(III) up to 1.9 mm/s off, most of all where the measured one is near zero."}, "notes": ["Spin–orbit coupling is left out, which can move the gradients at and beside Au. In our tests it moved some heavy elements' by next to nothing, and Bi's in Bi₂Se₃ by over half.", "The line was fitted to shifts from −1.47 to +2.45 mm/s, so one outside that range may be further off."], "structure": {"cell": {"a": 13.237, "b": 6.781, "c": 5.39, "beta": 111.18}, "sites": [["Ca", "4i", 0.2123, 0, 0.1624], ["Cu", "4i", 0.4798, 0, 0.2644], ["Au", "4g", 0, 0.2013, 0], ["Au", "4i", 0.3185, 0, 0.7613], ["Au", "8j", 0.1153, 0.2045, 0.5796]], "relaxed_in": "r²SCAN", "starting_structure": "a calculated one from the Alexandria database"}, "values": {"sites": {"Au1": {"isomer_shift_mm_per_s": null, "quadrupole_splitting_mm_per_s": 2.37, "Vzz_1e21_V_per_m2": 20.3, "asymmetry": 0.79, "Vzz_axis": "at 78° to its shortest bond (to Cu)"}, "Au2": {"isomer_shift_mm_per_s": null, "quadrupole_splitting_mm_per_s": -2.68, "Vzz_1e21_V_per_m2": -23.9, "asymmetry": 0.58, "Vzz_axis": "at 22° to its shortest bond (to Cu)"}, "Au3": {"isomer_shift_mm_per_s": null, "quadrupole_splitting_mm_per_s": -2.29, "Vzz_1e21_V_per_m2": -21.2, "asymmetry": 0.33, "Vzz_axis": "at 35° to its shortest bond (to Cu)"}}}, "ground_state": {"method": "r²SCAN", "program": "dft", "energy_above_hull_meV_per_atom": 58, "magnetic_order": "none"}, "notes_on_the_results": {"notes": ["The parameters are for atoms at rest. Velocities are for the γ ray of 77.3 keV. The splitting has the sign of eQVzz, for the ground level's tabulated quadrupole moment Q of +547 mb (Stone, IAEA, INDC(NDS)-0833, 2021). A site's number counts its element's sites in the structure's order.", "At Au1 the isomer shift comes out as +2.97 mm/s.", "At Au2 the isomer shift comes out as +2.56 mm/s.", "At Au3 the isomer shift comes out as +2.76 mm/s.", "By Löwdin's projections in the DFT code, Au1's d orbitals hold 9.75 electrons, and dxy + dx²−y² − (dxz + dyz)/2 − dz² is 0.00, with z along the axis of Vzz; Au2's d orbitals hold 9.75 electrons, and dxy + dx²−y² − (dxz + dyz)/2 − dz² is +0.02, with z along the axis of Vzz; Au3's d orbitals hold 9.75 electrons, and dxy + dx²−y² − (dxz + dyz)/2 − dz² is +0.02, with z along the axis of Vzz. These counts move charge from anions to cations, so they compare only between sites with like neighbours, and to about 0.03 electron. A positive imbalance makes Vzz more positive, but uneven p orbitals, which aren't counted, often outweigh it.", "The isomer shift is against a source in Pt, from the density at the nucleus by a straight line that is fitted to the measured shifts of 12 sites. It misses those by nearly a fifth of their range, so the shift isn't given as a value."]}, "run_times": {"this_property": ["r²SCAN single point with electric field gradients (12 atoms, 864 k-points): 33 s on 16 vCPUs (Intel Xeon).", "r²SCAN single point with electric field gradients on a coarser k-mesh as a check (12 atoms, 384 k-points): 1.9 min on 4 vCPUs (Intel Xeon).", "r²SCAN single point (12 atoms, 384 k-points): 33 s on 16 vCPUs (Intel Xeon).", "Together these used 25 vCPU-minutes."]}}